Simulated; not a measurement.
{"formula": "Ba2In3Ge", "space_group": "Cm", "property": "plasma frequency and Fermi velocity", "method": {"name": "r²SCAN", "program": "The DFT code and BoltzTraP2 26.3.1", "known_error": "In our tests on 28 metals, its plasma frequencies missed the measured ones by 13% in the median and were mostly too high, most of all in the magnets Fe and FeSn, at 1.7 and 2.6 times the measured."}, "notes": ["BoltzTraP2 interpolated the bands from 825 irreducible k-points. The sums over the Fermi surface are at 300 K, without spin–orbit coupling. The plasma frequency is Drude's, unscreened. All electrons are taken to have one mean free path λ, which isn't calculated. Correlations that make electrons heavier are left out."], "structure": {"cell": {"a": 12.062, "b": 4.792, "c": 8.189, "beta": 126.57}, "sites": [["Ba", "2a", 0, 0, 0], ["Ba", "2a", 0.1124, 0, 0.6491], ["In", "2a", 0.4011, 0, 0.2454], ["In", "2a", 0.3687, 0, 0.5768], ["In", "2a", 0.7053, 0, 0.3881], ["Ge", "2a", 0.7417, 0, 0.0696]], "relaxed_in": "r²SCAN", "starting_structure": "a calculated one from the Alexandria database"}, "values": {"plasma_frequency_eV": 2.51, "rms_fermi_velocity_1e5_m_per_s": 4.44, "resistivity_times_mean_free_path_1e-16_ohm_m2": 36.2, "lowest_plasma_frequency_eV": 1.85, "highest_plasma_frequency_eV": 3.11, "resistivity_times_mean_free_path_along_best_axis_1e-16_ohm_m2": 25.3, "resistivity_times_mean_free_path_along_worst_axis_1e-16_ohm_m2": 57.1}, "ground_state": {"method": "r²SCAN", "program": "dft", "energy_above_hull_meV_per_atom": 70, "magnetic_order": "none"}, "notes_on_the_results": {"notes": ["The plasma frequency is 3.11 eV along b, 2.41 at 11° from the normal to the bc plane and 1.85 at 11° from c, with a root mean square of 2.51. On their own k-mesh, these sums have 0.39 states per eV and atom at the Fermi level.", "The resistivity times λ is 25.3 × 10⁻¹⁶ Ω m² along b, 38.6 at 4° from the normal to the bc plane and 57.1 at 4° from c, with a harmonic mean of 36.2."]}, "run_times": {"this_property": ["r²SCAN single point with band energies (6 atoms, 240 k-points, bands at 116 k-points): 19 s on 4 vCPUs (AMD EPYC).", "r²SCAN single point with band energies, 4 runs (6 atoms, 240 k-points): from 14 s (bands at 320 k-points) to 31 s (bands at 295 k-points) on 16 vCPUs, summing to 84 s.", "BoltzTraP2, band interpolation and Boltzmann transport, 3 runs (6 atoms, 4 bands): from 2 s (116 irreducible k-points) to 4 s (825 irreducible k-points) on 4 vCPUs (AMD EPYC), summing to 8 s.", "Together these used 24 vCPU-minutes."]}}